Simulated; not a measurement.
{"formula": "Hf4Ni3Ir", "space_group": "Pmm2", "property": "orbital make-up of the electronic states", "method": {"name": "r²SCAN, with Löwdin's projections of the states", "program": "our DFT code", "known_error": "In our tests on 61 crystals, our DFT code and VASP agreed within 0.05 eV on a centre and 1 point on a share nine times in ten, but another choice of orbitals often changes a share by 10 to 60% of itself, and typically moves a centre by 0.1 eV, or by 0.3 for an early metal's d and 0.7 for a metal's p."}, "notes": ["Our DFT code projects the states on free atoms' orbitals, made orthogonal by Löwdin's method, and our own script averages over energy, so counts and shares are approximate.", "A shell's centre is the mean energy of the middle 80% of its filled states, over all its element's atoms, and its marks are the means around their 10% and 90% points. Its count includes its share of the bonds, so a formally empty shell has one too.", "Energies are from the Fermi level, and states are counted down to −12 eV, or −17 for Hf 5d. A shell may have gaps between its marks, so its centre is a mean and needn't be a level. Weight in a distant band can pull a mark far out, and the centre too.", "Densities of states are of both spins, and are converged to about 5%, except beside narrow peaks and in dips. Those at the Fermi level are averaged over about 0.1 eV, so beside a steep edge they take in its tail.", "The rest of the states lies in shells that aren't named, such as most elements' outer s, or in no orbital, as between the atoms. Most metals' empty p shells aren't projected on, so their neighbours' counts and shares take in part of that weight.", "These states are calculated without spin–orbit coupling, which would split Hf 5d and Ir 5d."], "structure": {"cell": {"a": 3.252, "b": 4.14, "c": 9.846}, "sites": [["Hf", "1a", 0, 0, 0], ["Hf", "1b", 0, 0.5, 0.2894], ["Hf", "1c", 0.5, 0, 0.5047], ["Hf", "1d", 0.5, 0.5, 0.7797], ["Ni", "1a", 0, 0, 0.7234], ["Ni", "1b", 0, 0.5, 0.5615], ["Ni", "1c", 0.5, 0, 0.2385], ["Ir", "1d", 0.5, 0.5, 0.0575]], "relaxed_in": "r²SCAN", "starting_structure": "a calculated one from the Alexandria database"}, "values": {"filled_shells": {"Hf 5d": {"electrons_per_atom": 3.1, "centre_eV": -2.57, "lower_mark_eV": -4.8, "upper_mark_eV": -0.4}, "Ni 3d": {"electrons_per_atom": 8.8, "centre_eV": -2.32, "lower_mark_eV": -3.5, "upper_mark_eV": -1.4}, "Ir 5d": {"electrons_per_atom": 8.0, "centre_eV": -3.47, "lower_mark_eV": -4.9, "upper_mark_eV": -1.6}}, "states_at_the_fermi_level_per_eV_per_atom": 0.62, "mean_states_per_eV_per_atom_in_ranges_from_the_fermi_level": {"−1.5 to 0 eV": 0.67, "−0.3 to 0 eV": 0.67, "0 to 0.3 eV": 0.57, "0 to 1.5 eV": 0.72}, "shares_at_the_fermi_level_percent": {"Hf 5d": 62, "Ni 3d": 15, "Ir 5d": 5, "the rest": 18}, "states_at_the_fermi_level_per_eV_per_atom_of_its_element": {"Hf 5d": 0.78, "Ni 3d": 0.25, "Ir 5d": 0.24}}, "ground_state": {"method": "r²SCAN", "program": "our DFT code", "energy_above_hull_meV_per_atom": 12, "magnetic_order": "none"}, "notes_on_the_results": {"notes": ["Within 1.5 eV of the Fermi level the density of states, per eV and atom and averaged over about 0.1 eV, is highest (0.98) at the upper end of that range. Within 1.5 eV of the Fermi level it is lowest (0.55) at +0.20 eV."]}, "run_times": {"this_property": ["Our DFT code, r²SCAN single point with density of states (8 atoms, 396 k-points, 2,240-point k-mesh for the density of states): 58 s on 16 vCPUs (AMD EPYC)."]}}